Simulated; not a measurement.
{"formula": "Li2PaTiSe4", "space_group": "P2/m", "property": "plasma frequency and Fermi velocity", "method": {"name": "r²SCAN", "program": "The DFT code and BoltzTraP2 26.3.1", "known_error": "In our tests on 28 metals, its plasma frequencies missed the measured ones by 13% in the median and were mostly too high, most of all in the magnets Fe and FeSn, at 1.7 and 2.6 times the measured."}, "notes": ["BoltzTraP2 interpolated the bands from 10280 irreducible k-points. The sums over the Fermi surface are at 300 K, without spin–orbit coupling. The plasma frequency is Drude's, unscreened. All electrons are taken to have one mean free path λ, which isn't calculated. Correlations that make electrons heavier are left out.", "In reality an actinide's 5f bands are much changed by spin–orbit coupling and by correlation, which are left out, so these figures are only a rough guide wherever those bands reach the Fermi level.", "These are the figures of the magnetic order that is given, and can change much with that order.", "The remaining notes are on the crystal's structure and ground state.", "Few compounds of Pa have been made, so a missing competing phase is likelier than usual.", "A partly filled 5f shell has several states in r²SCAN, and a calculation can end in one that is up to 0.1 eV per atom above the lowest, with another gap and another ranking of the magnetic orders.", "r²SCAN puts the filled 5f levels of protactinium too high and the empty ones too low, which can close a gap.", "r²SCAN can give a metal moments that are too large, or that the real one lacks, and can choose the wrong order."], "caution": "Some of these results are doubtful; see the notes after them.", "structure": {"cell": {"a": 6.675, "b": 3.899, "c": 6.963, "beta": 108.41}, "sites": [["Li", "1a", 0, 0, 0], ["Li", "1e", 0.5, 0.5, 0], ["Pa", "1f", 0, 0.5, 0.5], ["Ti", "1g", 0.5, 0, 0.5], ["Se", "2m", 0.2648, 0, 0.7583], ["Se", "2n", 0.2682, 0.5, 0.2581]], "relaxed_in": "r²SCAN", "starting_structure": "a calculated one from the Alexandria database"}, "values": {"plasma_frequency_eV": 0.35, "rms_fermi_velocity_1e5_m_per_s": 1.89, "resistivity_times_mean_free_path_1e-16_ohm_m2": 804, "lowest_plasma_frequency_eV": 0.07, "highest_plasma_frequency_eV": 0.51, "resistivity_times_mean_free_path_along_best_axis_1e-16_ohm_m2": 375, "resistivity_times_mean_free_path_along_worst_axis_1e-16_ohm_m2": null}, "ground_state": {"method": "r²SCAN", "program": "dft", "energy_above_hull_meV_per_atom": 0, "magnetic_order": "antiferromagnetic"}, "notes_on_the_results": {"notes": ["The plasma frequency is 0.51 eV along a, 0.31 along b and 0.07 normal to the ab plane, with a root mean square of 0.35. On their own k-mesh, these sums have 0.028 states per eV and atom at the Fermi level.", "The resistivity times λ is 375 × 10⁻¹⁶ Ω m² along a, 1000 along b and 14000 normal to the ab plane, with a harmonic mean of 804. A product of over 999 isn't given as a value, since it is only rough, and the k-mesh's noise can make it far too low.", "A plasma frequency under 0.2 eV may be mostly the k-mesh's noise.", "In this method it has few carriers, whose number rests on a slight overlap of the bands, so these figures are only rough.", "The remaining notes are on the crystal's structure and ground state.", "The ground state's moments on protactinium are the spins alone, without the orbital moments that spin–orbit coupling brings. The real moments on protactinium, and their order, may be quite different, or they may vanish.", "The ground state's bands, in r²SCAN, touch or overlap only slightly, and that functional can close a real gap."]}, "run_times": {"this_property": ["r²SCAN single point with band energies, 29 runs (16 atoms, 280 k-points, spin-polarised): from 53 s (bands at 320 k-points) to 3.1 min (bands at 705 k-points) on 16 vCPUs, summing to 60 min.", "BoltzTraP2, band interpolation and Boltzmann transport, 4 runs (16 atoms, 12 bands): from 2 s (67 irreducible k-points) to 8 s (1,278 irreducible k-points) on 4 vCPUs (AMD EPYC), summing to 15 s.", "BoltzTraP2, band interpolation and Boltzmann transport, 2 runs (16 atoms, 12 bands): 30 s (3,526 irreducible k-points) and 5.5 min (10,280 irreducible k-points) on 32 vCPUs (AMD EPYC).", "Together these used 19 vCPU-hours."]}}